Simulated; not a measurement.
{"formula": "Te3Se", "space_group": "Cmmm", "property": "band gap", "method": {"name": "HSE06, without phonons or spin–orbit coupling", "program": "dft", "known_error": "In our tests HSE06 closed several narrow gaps, of up to 0.3 eV, and an optical one of 0.75 eV. A zero can also be false where the real crystal has a lower symmetry."}, "notes": ["The calculation keeps the crystal's symmetry, so it could miss a gap that needs orbitals or charges to order, or atoms to pair."], "structure": {"cell": {"a": 6.132, "b": 8.737, "c": 4.372}, "sites": [["Te", "2a", 0, 0, 0], ["Te", "4j", 0, 0.2553, 0.5], ["Se", "2b", 0.5, 0, 0]], "relaxed_in": "r²SCAN+rVV10", "starting_structure": "a calculated one from the Alexandria database"}, "values": {"band_gap_eV": 0.0, "band_gap_with_spin_orbit_eV": null}, "ground_state": {"method": "r²SCAN+rVV10", "program": "dft", "energy_above_hull_meV_per_atom": 107, "band_gap_eV": 0.0, "band_gap_with_spin_orbit_eV": 0.0, "magnetic_order": "none"}, "notes_on_the_results": {"notes": ["HSE06 with spin–orbit coupling wasn't run, since so plain a metal would have no gap with it either."]}, "run_times": {"this_property": ["HSE06 single point with band energies (4 atoms, 126 k-points, bands at 11 k-points): 15 s on 16 vCPUs (AMD EPYC)."]}}